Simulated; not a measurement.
{"formula": "PdSb2F12", "space_group": "P-1", "property": "band gap", "method": {"name": "HSE06, without phonons or spin–orbit coupling, but for the values that name the coupling", "program": "dft", "known_error": "We have no test on such crystals, and in our tests on nine compounds of Pd, Pt or Ir without moments, none an oxide, fluoride or chloride, HSE06 missed the measured gap by 0.3 eV on average, either way."}, "notes": ["If this gap lies between the filled and the empty d levels of Pd, excitations within that shell can absorb light far below it.", "HSE06's band edges were sought on its k-mesh, at points where the ground state's bands lie at or near their edges, and where its own levels pointed to a narrower gap. So a place that symmetry doesn't fix is usually taken from those bands, and is only rough.", "The change that spin–orbit coupling makes to the gap is from HSE06 made self-consistent with it.", "Coordinates of k are in the reciprocal axes of the conventional cell."], "caution": "The crystal's structure or ground state is in some doubt; see the notes after the results.", "structure": {"cell": {"a": 5.03, "b": 5.218, "c": 8.489, "alpha": 77.72, "beta": 87.86, "gamma": 70.39}, "sites": [["Pd", "1a", 0, 0, 0], ["Sb", "2i", 0.2307, 0.5333, 0.7255], ["F", "2i", 0.1476, 0.249, 0.2703], ["F", "2i", 0.1584, 0.2784, 0.6251], ["F", "2i", 0.1769, 0.295, 0.9353], ["F", "2i", 0.2924, 0.7576, 0.8764], ["F", "2i", 0.3139, 0.7619, 0.5463], ["F", "2i", 0.3881, 0.6767, 0.2255]], "relaxed_in": "r²SCAN+rVV10", "starting_structure": "a guess, made by putting other elements into another crystal's structure, and relaxing or resizing it with learned potentials"}, "values": {"band_gap_eV": 2.87, "gap_type": "indirect, but nearly direct", "valence_top_at": "zone-boundary point k = (0, 0, 0.5)", "conduction_bottom_at": "near k = (0.33, 0.5, −0.09)", "least_direct_gap_eV": 2.89, "least_direct_gap_at": "zone-boundary point k = (0.5, 0.5, 0)", "band_gap_with_spin_orbit_eV": 2.87, "least_direct_gap_with_spin_orbit_eV": 2.89}, "ground_state": {"method": "r²SCAN+rVV10", "program": "dft", "energy_above_hull_meV_per_atom": 49, "band_gap_eV": 0.88, "band_gap_with_spin_orbit_eV": 0.86, "magnetic_order": "none"}, "notes_on_the_results": {"notes": ["The remaining notes are on the crystal's structure and ground state.", "The crystal lies 49 meV per atom above another structure of this formula, one from our own calculations in space group R-3."]}, "run_times": {"this_property": ["HSE06 single point with band energies, 2 runs (15 atoms): 15 s (18 k-points, bands at 4 k-points) and 42 s (80 k-points, bands at 9 k-points) on 16 vCPUs (AMD EPYC).", "HSE06+SOC single point with band energies (15 atoms, 18 k-points, bands at 4 k-points): 2.0 min on 16 vCPUs (AMD EPYC).", "Together these used 48 vCPU-minutes."]}}